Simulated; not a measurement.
{"formula": "ZrTiNb2", "space_group": "P4mm", "property": "relaxed structure and formation energy", "method": {"name": "r²SCAN", "program": "dft", "known_error": "On alloys and other crystals with few anions or none in our tests, it missed measured formation enthalpies by 0.05 eV per atom and volumes by 1.5% on average. Its competing phases and elements may have used any of our builds. Put on one zero, their energies agreed within 0.13 meV per atom in nine of ten, but about one magnetic run in fifty ended in another state."}, "notes": ["A learned potential took the relaxation's first steps, and DFT finished it. No distortion of lower symmetry was looked for, except any that an order of spins or orbitals brings, so the crystal may be unstable against one.", "The hull is built from a list of measured and predicted phases of these elements, in the same method. Most of those were relaxed by a learned potential and then loosely by DFT, which in a few left the potential's cell as it was.", "In our tests the cohesive energies of 22 transition metals missed by 0.4 eV per atom on average, and a compound carries its elements' errors in proportion.", "The states at the Fermi level are averaged over about 0.1 eV.", "A label such as Nb1 counts that element's sites, in the structure's order.", "The formation energy is relative to ω-Zr (lower in r²SCAN than its usual form), ω-Ti (lower in r²SCAN than its usual form) and bcc Nb.", "Our list of phases has no other structure of this formula, so none was compared."], "caution": "Some of these results are doubtful; see the notes after them.", "structure": {"cell": {"a": 3.357, "c": 6.828}, "sites": [["Zr", "1a", 0, 0, 0], ["Ti", "1b", 0.5, 0.5, 0.2805], ["Nb", "1a", 0, 0, 0.5073], ["Nb", "1b", 0.5, 0.5, 0.7282]], "relaxed_in": "r²SCAN", "before_relaxation": {"source": "a calculated one from the Alexandria database", "space_group": "P4mm", "cell": {"a": 3.352, "c": 6.845}, "sites": [["Zr", "1a", 0, 0, 0], ["Ti", "1b", 0.5, 0.5, 0.2812], ["Nb", "1a", 0, 0, 0.5047], ["Nb", "1b", 0.5, 0.5, 0.7268]]}}, "values": {"formation_energy_eV_per_atom": 0.05, "energy_above_hull_meV_per_atom": 50, "cohesive_energy_eV_per_atom": 5.76, "band_gap_eV": 0.0, "states_at_fermi_level_per_eV_per_atom": 1.33, "unenhanced_sommerfeld_coefficient_mJ_per_K2_per_mol_of_atoms": 3.13, "density_g_per_cm3": 7.01, "volume_Å3_per_atom": 19.24, "magnetic_order": "antiferromagnetic", "kind_of_order_is_decided_in_this_method": true, "net_moment_μB_per_formula_unit": 0.0, "dimensions_of_bonding": 3, "is_polar": true, "nearest_neighbours_Å": {"Nb–Nb": 2.81, "Ti–Nb": 2.83, "Zr–Nb": 3.01}, "neighbours": {"Zr": "6 Nb (4 at 3.01, 1 at 3.36 and 1 at 3.46 Å), 4 Ti at 3.05 Å and 4 Zr at 3.36 Å", "Ti": "5 Nb (4 at 2.83 and 1 at 3.06 Å), 4 Zr at 3.05 Å and 4 Ti at 3.36 Å", "Nb1": "8 Nb (4 at 2.81 and 4 at 3.36 Å), 4 Ti at 2.83 Å and 2 Zr at 3.36 and 3.46 Å", "Nb2": "8 Nb (4 at 2.81 and 4 at 3.36 Å), 4 Zr at 3.01 Å and 1 Ti at 3.06 Å"}, "lowest_mixture_of_other_formulas": [{"formula": "Nb", "share_of_atoms": 0.5}, {"formula": "Ti", "share_of_atoms": 0.25}, {"formula": "Zr", "share_of_atoms": 0.25}], "energy_above_that_mixture_meV_per_atom": 50}, "notes_on_the_results": {"notes": ["Only some starts reach its moments, and DFT often gives such a metal moments that the real one lacks, so this one's may not be real."]}, "run_times": {"relaxation_and_ground_state": ["The learned potential PET-MAD, first guess at the structure, which DFT may not use (4 atoms): 14 s on 4 vCPUs (AMD EPYC).", "r²SCAN single point, 21 runs: from 6 s (4 atoms, 432 k-points, light settings) to 38 s (8 atoms, 256 k-points, spin-polarised, light settings) on 4 vCPUs (AMD EPYC), summing to 5.3 min.", "r²SCAN single point, 2 runs (spin-polarised): 34 s (8 atoms, 1,568 k-points) and 61 s (16 atoms, 784 k-points) on 16 vCPUs (AMD EPYC).", "r²SCAN relaxation, 3 runs (4 atoms, 486 k-points, 5 steps): from 11 s to 36 s (spin-polarised) on 4 vCPUs (AMD EPYC), summing to 72 s.", "r²SCAN relaxation, 5 runs: from 15 s (4 atoms, 2,700 k-points, 5 steps) to 1.9 min (16 atoms, 784 k-points, spin-polarised, 4 steps) on 16 vCPUs (AMD EPYC), summing to 4.0 min.", "r²SCAN single point with band energies (8 atoms, 1,568 k-points, bands at 157 k-points, spin-polarised): 32 s on 16 vCPUs (AMD EPYC).", "Together these used 2.1 vCPU-hours."]}}